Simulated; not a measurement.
{"step": "SiF* → F* + Si*", "face": "Mo(110)", "about": "Part of a network of reactions for the thermal atomic layer deposition of Mo on itself. The slab was cut from the crystal at rev-vdW-DF2's lattice (a = 3.149 Å), and is 6.7 Å thick, with its lowest 50% of atoms held. In rev-vdW-DF2's tests of this slab with Cl, CO and an adatom, a finer k-mesh than the energies' moved an energy of adsorption by up to 0.03 eV (1.5%), a wider cell (where the site was the same) by 0.02 eV (0.8%), and more held layers by 0.02 eV (0.9%), where the percentages are of those energies' mean size. ", "method": "Plane-wave PAW DFT in our DFT code. rev-vdW-DF2 made the structures and vibrations, from starts that learned potentials proposed, and r²SCAN+rVV10, optB88-vdW and RPBE are single points on those structures. optB88-vdW is close kin to rev-vdW-DF2, so their agreement shows little, and RPBE has no dispersion, so it binds large fragments too weakly. A star marks what is adsorbed. Each fragment is alone in its cell on a clean face, where a film that grows is crowded and rough. Energies are electronic, with no zero-point energy unless they say so. The slab is Mo64, with its lowest 32 atoms held, in a cell of 1.12 nm² by 22.5 Å, with a dipole correction. Its k-mesh is 2×2 shifted for structures and 3×3 for energies, which are extrapolated from a Gaussian smearing of 0.2 eV. Each energy had a search for lower electronic states. rev-vdW-DF2's also tested for a magnet, and the other methods have spin only where it found one. Wavenumbers are with the slab held still, so by the reduced mass the stretch of a bond to one of its atoms is too low, by up to about half where that atom is much the lighter. Reactants and products are each at their lowest found, and apart, from runs that aren't among those timed here. Atoms count as bonded within 1.22 times the sum of their covalent radii plus 0.1 Å, and hollows of different stacking aren't told apart.", "search": "The learned potential PET-MAD began 18 scans and 40 guesses with the bonds half made, and refined the lowest, which it also tried at 24 other places. DFT tried 2 of the lowest paths, and a lower one may exist. Moves between sites and conformers are taken to be faster than the step. One calculator jumped between all these structures, which is the likely cause of any warning on its trajectory's energy.", "known_errors": ["Against 15 barriers of small molecules on Ru, Rh, Ir and NiAl, derived from measurements (three are those of functionals that match molecular beams, one of them RPBE), the mean absolute error was 0.41 eV (46% of the mean size) in rev-vdW-DF2, 0.50 (55%) in r²SCAN+rVV10, 0.35 (39%) in optB88-vdW and 0.16 (18%) in RPBE. On average rev-vdW-DF2 put the 7 from the gas 0.56 eV (77%) too low, the 5 splittings on the surface 0.29 eV (31%) too low and the 3 recombinations 0.28 eV (22%) too high. In rev-vdW-DF2, 29 differences between them of over 0.2 eV (0.87 on average) were 58% off, and 86% had the right sign. So rev-vdW-DF2 missed our pass mark (0.2 eV and 25%, with differences under 50% off and 85% right in sign). RPBE met it. Trends between faces are barely tested. No measured case had a halogen, a precursor or a large ligand, or was on Mo or a silicide.", "A random 162 steps were searched again on PET-MAD alone, about three times as hard and from another seed. In rev-vdW-DF2 its top was over 0.1 eV lower (about 14% of a typical barrier) in 24, and that much higher in 11. Only 10 of the lower ones were converged saddles that lead to the products, and those were at most 0.5 eV lower.", "As a test of the program alone, VASP made r²SCAN+rVV10 single points on the same structures for 1099 steps of smaller fragments without spin. Its barriers differed from our DFT code's by a mean 0.004 eV (0.6% of their mean size), and by at most 0.03."], "outcome": "The top is a saddle that was converged on DFT's forces, with a negative curvature along its mode. DFT relaxations from its two sides gave the structures before and after it. Those could stop at 0.05 eV/Å, so either may be a shelf and no true minimum.", "top_above_the_reactants_eV": {"rev-vdW-DF2": 1.04, "r²SCAN+rVV10": 1.2, "optB88-vdW": 1.02, "RPBE": 1.19, "range": "0.18 eV, 16% of their mean size (0.18 eV without RPBE)"}, "reaction_energy_eV": {"rev-vdW-DF2": 0.21, "r²SCAN+rVV10": 0.17, "optB88-vdW": 0.18, "RPBE": 0.44, "range": "0.27 eV, 108% of their mean size (0.04 eV without RPBE)", "signs": "agree"}, "rates": {"about": "By transition-state theory, at kT/h over the highest in free energy of the top and the two sides, with no tunnelling, diffusion or count of equivalent paths. Where two fragments meet, a constant is per site, and is to be multiplied by both coverages. The adsorbate's atoms vibrate harmonically on a rigid slab, with imaginary modes and those under 50 cm⁻¹ raised to that, which understates the entropy of what is loosely bound.", "°C": [200, 300, 400], "forward": {"rev-vdW-DF2_zero_point_change_to_the_top_eV": -0.03, "rev-vdW-DF2_prefactor_over_the_top_at_300_°C_per_s": "3.3e+12", "log10_rate_constant_per_s": {"rev-vdW-DF2": [1.8, 3.7, 5.0], "r²SCAN+rVV10": [0.1, 2.3, 3.8], "optB88-vdW": [2.0, 3.8, 5.2], "RPBE": [0.2, 2.4, 3.9], "range": [1.9, 1.5, 1.4], "range_without_RPBE": [1.9, 1.5, 1.4]}}, "backward": {"rev-vdW-DF2_zero_point_change_to_the_top_eV": -0.01, "rev-vdW-DF2_prefactor_over_the_top_at_300_°C_per_s": "5.8e+12", "log10_rate_constant_per_s": {"rev-vdW-DF2": [4.1, 5.6, 6.7], "r²SCAN+rVV10": [1.9, 3.8, 5.2], "optB88-vdW": [3.9, 5.5, 6.6], "RPBE": [5.0, 6.3, 7.3], "range": [3.1, 2.5, 2.1], "range_without_RPBE": [2.2, 1.8, 1.5]}}}, "in_rev-vdW-DF2": {"apart": {"SiF*": "Si to 4 Mo", "F*": "F to 3 Mo", "Si*": "Si to 4 Mo"}, "along_the_path": {"before": {"eV_against_the_top_on_the_structures_mesh": -1.09, "parting_F1–Si2_Å": 1.61, "bonded": "Si to 4 Mo"}, "top": {"eV_against_the_top_on_the_structures_mesh": 0.0, "parting_F1–Si2_Å": 2.2, "bonded": "F to 1 Mo; Si to 4 Mo"}, "after": {"eV_against_the_top_on_the_structures_mesh": -0.84, "parting_F1–Si2_Å": 3.85, "bonded": "F to 3 Mo; Si to 4 Mo"}}, "at_the_top": {"bonds_to_the_slab_Å": {"F1–Mo(s)": [2.06], "Si2–Mo(s)": [2.45, 2.45, 2.72, 2.94]}, "own_bonds_Å": {"F1–Si2": 2.2}, "bader_charge_e": -0.66, "bader_charges_e": {"F1": -0.73, "Si2": 0.07}, "work_function_eV": {"clean": 4.84, "with_it": 5.04}, "d_band_centre_of_the_bonded_atoms_when_clean_eV": -0.21, "largest_move_of_a_slab_atom_Å": 0.15, "wavenumbers_cm-1": "205i 116 131 241 302 398", "structure_Å": "F1 0.00 0.00 2.20; Si2 -1.77 1.25 1.83; Mo(s) -0.02 0.01 0.15; Mo(s) -0.93 2.67 0.01; Mo(s) -2.83 -0.02 0.01; Mo(s) -3.68 2.60 0.04"}}, "run_times": ["a search for a fragment's poses with the learned potential PET-MAD (66 atoms): 55 s on 16 vCPUs (AMD EPYC).", "a search for a step's saddles with the learned potential PET-MAD (66 atoms): 431 s on 16 vCPUs (AMD EPYC).", "rev-vdW-DF2 search for a saddle and its ends in our DFT code, with the learned potential PET-MAD choosing the steps (66 atoms): 603 s on 16 vCPUs (AMD EPYC).", "rev-vdW-DF2 relaxation of a slab in our DFT code (64 atoms): 29 s on 16 vCPUs (AMD EPYC).", "rev-vdW-DF2 single point on a slab in our DFT code, with a search for lower electronic states, 3 runs (64 to 66 atoms): 19 to 242 s each on 16 vCPUs (AMD EPYC).", "r²SCAN+rVV10 single point on a slab in our DFT code, with a search for lower electronic states, 2 runs (64 to 66 atoms): 107 to 123 s each on 16 vCPUs (AMD EPYC).", "optB88-vdW single point on a slab in our DFT code, with a search for lower electronic states, 2 runs (64 to 66 atoms): 36 to 37 s each on 16 vCPUs (AMD EPYC).", "RPBE single point on a slab in our DFT code, with a search for lower electronic states, 2 runs (64 to 66 atoms): 32 s each on 16 vCPUs (AMD EPYC).", "rev-vdW-DF2 force constants of an adsorbate by finite differences in our DFT code (66 atoms): 165 s on 16 vCPUs (AMD EPYC)."]}